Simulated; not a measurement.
{"formula": "LiBaLaTeO6", "space_group": "F-43m", "property": "spin–orbit splittings at the band edges", "method": {"name": "r²SCAN with spin–orbit coupling", "program": "dft", "known_error": "In our tests on 11 semiconductors with no atom heavier than tellurium, r²SCAN's split-off energies were typically 5% under the measured ones (in Carrier and Wei, arXiv:cond-mat/0403409), while its gaps are usually too narrow, and its spin splittings have had only one test against measurement (Sakano et al., arXiv:1205.3005)."}, "notes": ["The bands, and so the gap, were made self-consistent with spin–orbit coupling, with no atom moved.", "The remaining notes are on the crystal's structure and ground state.", "The gap in r²SCAN is typically 20 to 30% too narrow, by our tests."], "values": {"r²SCAN_gap_without_the_coupling_eV": 3.92, "r²SCAN_gap_with_the_coupling_eV": 3.92, "valence_top_at": "Γ", "conduction_bottom_at": "W", "valence_split_off_energy_eV": 0.018, "valence_spin_splitting_meV": 0, "conduction_spin_splitting_meV": 32}, "structure": {"cell": {"a": 8}, "sites": [["Li", "4a", 0, 0, 0], ["Ba", "4c", 0.25, 0.25, 0.25], ["La", "4d", 0.75, 0.75, 0.75], ["Te", "4b", 0.5, 0.5, 0.5], ["O", "24f", 0.2602, 0, 0]], "relaxed_in": "r²SCAN", "starting_structure": "a calculated one from the Materials Project"}, "ground_state": {"method": "r²SCAN", "program": "dft", "energy_above_hull_meV_per_atom": 23, "magnetic_order": "none"}, "notes_on_the_results": {"notes": ["Without the coupling, the valence edge at Γ is a threefold level. With it, the edge there is fourfold, counting spins, and a twofold level lies 18 meV lower, which is the split-off energy.", "Without the coupling, the conduction edge isn't a threefold level that lies clear of the other bands, so it gets no split-off energy.", "Spins at the valence edge: the band's two branches lie within 1 meV of each other. At Γ the level is fourfold, or nearly, so no one linear coefficient describes it.", "Spins at the conduction edge: the band's two branches lie 32 meV apart. The edge is a valley away from the k-points at which time reversal makes them meet, so it has no linear coefficient."]}, "run_times": {"this_property": ["r²SCAN+SOC single point with band energies (10 atoms, 4×4×4 k-mesh, with a search for the band edges over many further k-points): 9 s on 16 vCPUs (Intel Xeon)."]}}